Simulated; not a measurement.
{"formula": "Hg3CdS4", "space_group": "I-42m", "property": "point defect", "of": {"defect": "S vacancy"}, "method": {"name": "HSE06 supercell at one k-point, with the atoms held where r²SCAN+rVV10 left them after a search in PBEsol, and corrected for its size", "program": "VASP 6.6.1, with our DFT code for the band gap and the permittivities, and pydefect 0.10.1 for the correction", "known_error": "Seven anion vacancies' levels were 0.5 eV from measured ones on average."}, "notes": ["Charges from +2 to 0 were calculated, in a supercell of 48 atoms whose images lie 11.0 Å apart. There, at one mean-value k-point, away from Γ, VASP relaxed eight defect structures with PBEsol, and then, with r²SCAN+rVV10, the best at each charge that the defect held. A relaxation stops, often at its first step in the second functional, once it is predicted to gain under 4 meV more in the first or 8 meV in the second, and that gain is counted. One that runs out of steps may have up to 50 meV left. The size correction (after Kumagai and Oba) uses a static permittivity of 18.3 to 18.4 by axis, from our DFT code's perturbation theory with r²SCAN. That functional gives this crystal a direct gap of only 0.24 eV, so the permittivity is a rough one, from a coarse k-mesh that avoids the points of high symmetry.", "A shallow level's depth isn't the hybrid's own, since the model takes its mass and permittivity from the study in r²SCAN.", "The remaining notes are on the crystal's structure and ground state.", "The ground state's two gaps alone don't show whether spin–orbit coupling has inverted the bands."], "caution": "Some of these results are doubtful; see the notes after them.", "values": {"host_band_gap_eV": 0.82, "stable_charges": [2, 1, 0], "further_charges_may_be_stable": true, "transition_levels": [{"charges": "+2/+1", "above_valence_band_eV": 0.81, "below_conduction_band_eV": 0.01, "kind": "shallow donor"}, {"charges": "+1/0", "above_valence_band_eV": 0.82, "below_conduction_band_eV": 0.0, "kind": "shallow donor"}]}, "structure": {"cell": {"a": 5.883, "c": 11.767}, "sites": [["Hg", "2a", 0, 0, 0], ["Hg", "4d", 0, 0.5, 0.25], ["Cd", "2b", 0, 0, 0.5], ["S", "8i", 0.2484, 0.2484, 0.3758]], "relaxed_in": "r²SCAN+rVV10", "starting_structure": "a calculated one from the Alexandria database"}, "ground_state": {"method": "r²SCAN+rVV10", "program": "our DFT code", "energy_above_hull_meV_per_atom": 35, "magnetic_order": "none"}, "notes_on_the_results": {"notes": ["VASP then ran HSE06 on three of the defect's structures and on the perfect cell, with the atoms held. Those are the states that were stable in r²SCAN or might become so, and the hybrid hasn't tested any other charge. The valence-band top is the perfect cell's highest level, moved by r²SCAN's step from its k-point to the true top, and the gap of 0.8 eV is HSE06's by our DFT code. These values leave out spin–orbit coupling, which narrows the ground state's gap by 0.05 eV.", "As the Fermi level rises through the gap, the defect's charge goes from +2 to +1, then 0. (+2/+1) is shallow: no deeper state of its electron was found, and a hydrogen-like model with a calculated band mass of 0.07 free-electron masses binds it by roughly 0.011 eV. (+1/0) is shallow: no deeper state of its electron was found, and a hydrogen-like model with a calculated band mass of 0.07 free-electron masses binds it by under 0.01 eV. No negative state was found to be stable in the gap.", "Counting from the valence-band top, the study from r²SCAN+rVV10's energies, in the same gap, has (+2/0) at 0.71 eV.", "At a charge of +2, its nearest Cd (at first 2.53 Å away) moves about 0.6 Å outwards, and its 3 nearest Hg (at first 2.55 Å away) move about 0.65 Å outwards.", "No run was made at a negative charge, since the search stops where PBEsol shows no level of the defect's own for more electrons, so such a state isn't ruled out.", "With so narrow a gap in r²SCAN the bands are far from parabolic, so the band mass is rough, and so is a shallow level's depth.", "The remaining notes are on the crystal's structure and ground state.", "In r²SCAN+rVV10, a gap as narrow as this crystal's is often half the real one, or less."]}, "run_times": {"this_property": ["Our DFT code, r²SCAN single point, 2 runs (8 atoms): 7 s (200 k-points) and 10 s (75 k-points) on 4 vCPUs.", "Our DFT code, r²SCAN single point with band energies, 3 runs (8 atoms): from 7 s (147 k-points, bands at 3 k-points) to 22 s (147 k-points, bands at 70 k-points) on 4 vCPUs, summing to 37 s.", "Our DFT code, HSE06 single point (8 atoms, 75 k-points): 35 s on 16 vCPUs (AMD EPYC).", "Our DFT code, HSE06 single point with band energies (8 atoms, 75 k-points, bands at 3 k-points): 58 s on 16 vCPUs (AMD EPYC).", "Our DFT code, r²SCAN DFPT permittivity and Born charges with their ground state (8 atoms, 75 k-points): 9.1 min on 4 vCPUs (AMD EPYC).", "Our DFT code, r²SCAN DFPT Γ-point phonons with their ground state (8 atoms, 75 k-points): 7.1 min on 16 vCPUs (AMD EPYC).", "pydefect, finite-size charge corrections, 10 runs: 2 to 5 s each on 4 vCPUs (AMD EPYC), summing to 25 s.", "Its runs, timed or not, include those on the perfect crystal, and the semilocal search for the defect's structures."]}}